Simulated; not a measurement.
{"formula": "LiUO2(PO4)·4H2O", "space_group": "P4/n", "property": "relaxed structure and formation energy", "method": {"name": "r²SCAN+rVV10", "program": "dft", "known_error": "On compounds of Pa to Cm in our tests, with or without rVV10, it missed over 50 measured formation enthalpies by 0.07 to 0.08 eV per atom and 147 volumes by 2.2% on average."}, "notes": ["A learned potential took the relaxation's first steps, and DFT finished it. No distortion of lower symmetry was looked for, except any that an order of spins or orbitals brings, so the crystal may be unstable against one.", "The values with spin–orbit coupling rest on a further run, with no atom moved. All the others leave it out. With Pa to Cm we haven't tested the coupling's effect on the formation energy against measurement, and it can differ much between functionals and between programs.", "The hull is built from a list of measured and predicted phases of these elements, in the same method. Most of those were relaxed by a learned potential and then loosely by DFT, which in a few left the potential's cell as it was.", "In our tests the cohesive energies of Th to Cm missed by up to 1 eV per atom.", "The formation energy leaves out zero-point energy, which matters with so much hydrogen.", "A label such as H1 counts that element's sites, in the structure's order.", "Our list of phases has no other structure of this formula, so none was compared.", "Uranium has no stable isotope, so this crystal is radioactive.", "Where empty 5f levels set the gap, that in r²SCAN+rVV10 can be far narrower than a hybrid functional's, and we haven't tested it against measurement.", "With spin–orbit coupling a gap in r²SCAN+rVV10 is usually too narrow, so it needn't be nearer the real one than the gap without."], "values": {"formation_energy_eV_per_atom": -1.858, "energy_above_hull_meV_per_atom": 0, "cohesive_energy_eV_per_atom": 4.64, "band_gap_eV": 2.89, "gap_is_direct": true, "least_direct_gap_eV": 2.89, "density_g_per_cm3": 3.47, "volume_Å3_per_atom": 10.11, "magnetic_order": "none", "formation_energy_with_spin_orbit_eV_per_atom": -1.863, "band_gap_with_spin_orbit_eV": 2.59, "least_direct_gap_with_spin_orbit_eV": 2.59, "dimensions_of_bonding": 2, "is_polar": false, "nearest_neighbours_Å": {"H–O": 0.98, "P–O": 1.54, "U–O": 1.78, "Li–O": 1.94}, "neighbours": {"Li": "4 O at 1.94 Å [LiO₄ tetrahedron]", "U": "6 O (1 at 1.78, 1 at 1.79 and 4 at 2.30 Å, the nearest two 180° apart) [UO₆ octahedron, uneven bonds]", "H1 and H2": "1 O at 0.98 Å, facing 1 O at 1.81 to 1.82 Å (O–H···O 168 to 169°)", "P": "4 O at 1.54 Å", "O1 and O2": "1 U at 1.78 to 1.79 Å", "O3": "2 H at 0.98 Å (103° apart) and 1 Li at 1.94 Å", "O4": "1 P at 1.54 Å and 1 U at 2.30 Å"}, "lowest_mixture_of_other_formulas": [{"formula": "H2O", "space_group": "R-3", "share_of_atoms": 0.571, "formation_energy_eV_per_atom": -1.067, "structure_is_from": "the Materials Project"}, {"formula": "LiUO2(PO4)", "space_group": "P-1", "share_of_atoms": 0.429, "formation_energy_eV_per_atom": -2.872, "structure_is_from": "the Materials Project"}], "energy_above_that_mixture_meV_per_atom": -18}, "measured": ["Measured at an unlisted temperature: a = 6.956 Å and c = 9.139 Å (Locock et al., The Canadian Mineralogist, 2004; COD 9004850). The relaxed volume is 4.0% smaller. In the measured cell, the relaxed fractional coordinates put every atom within 0.11 Å of its measured place.", "Measured: volume 10.53 Å³/atom (diffraction)."], "structure": {"origin_choice": 2, "cell": {"a": 6.874, "c": 8.987}, "sites": [["Li", "2a", 0.25, 0.75, 0], ["U", "2c", 0.25, 0.25, 0.3989], ["H", "8g", 0.0807, 0.1058, 0.8838], ["H", "8g", 0.0761, 0.8348, 0.2293], ["P", "2b", 0.25, 0.75, 0.5], ["O", "2c", 0.25, 0.25, 0.2003], ["O", "2c", 0.25, 0.25, 0.5973], ["O", "8g", 0.0308, 0.8063, 0.1284], ["O", "8g", 0.0798, 0.6924, 0.6021]], "relaxed_in": "r²SCAN+rVV10", "before_relaxation": {"source": "a measured one from the Crystallography Open Database", "space_group": "P4/n", "origin_choice": 2, "cell": {"a": 6.956, "c": 9.139}, "sites": [["Li", "2a", 0.25, 0.75, 0], ["U", "2c", 0.25, 0.25, 0.4042], ["H", "8g", 0.076, 0.108, 0.887], ["H", "8g", 0.083, 0.843, 0.231], ["P", "2b", 0.25, 0.75, 0.5], ["O", "2c", 0.25, 0.25, 0.2111], ["O", "2c", 0.25, 0.25, 0.5989], ["O", "8g", 0.0373, 0.8106, 0.1309], ["O", "8g", 0.078, 0.7069, 0.5997]]}}, "notes_on_the_results": {"notes": ["Through its 4 O, Li shares no corner. Through its 6 O, U shares corners with 4 P. Through its 4 O, P shares corners with 4 U.", "The strongest bonds, judged by their lengths, form layers and separate LiO₄H₈ groups, and the shortest contact between those is H–O at 1.81 Å. Between atoms other than H it is O–O at 2.78 Å.", "The formation energy is relative to bcc Li, α-U, H₂ molecules, black P (measured enthalpies usually start from red P or else from white P, which lies higher) and O₂ molecules.", "The relaxed crystal is itself among the listed phases, one from the Materials Project, and the Materials Project or the COD lists a sample in its space group.", "No moments survive from a start with parallel spins.", "The band gap is direct, at M. The conduction bands are as low at Γ, to within 0.01 eV."]}, "run_times": {"relaxation_and_ground_state": ["The learned potential PET-OMat, first guess at the structure, which DFT may not use (42 atoms): 12 s on 4 vCPUs (AMD EPYC).", "r²SCAN+rVV10 single point (42 atoms, 36 k-points, spin-polarised): 28 s on 16 vCPUs (AMD EPYC).", "r²SCAN+rVV10 single point (42 atoms, 3×3×3 k-mesh): 24 s on 4 vCPUs (AMD EPYC).", "r²SCAN+rVV10 relaxation, 2 runs (42 atoms): 27 s (96 k-points, 2 steps) and 2.4 min (36 k-points, 13 steps) on 16 vCPUs (AMD EPYC).", "r²SCAN+rVV10 single point with band energies, 2 runs (42 atoms, 36 k-points): 13 s (bands at 6 k-points) and 20 s (bands at 39 k-points) on 16 vCPUs (AMD EPYC).", "r²SCAN+rVV10+SOC single point with band energies, 2 runs (42 atoms, 3×3×3 k-mesh): 80 s (bands at 11 k-points) and 16 min (with a search for the band edges over many further k-points) on 16 vCPUs (AMD EPYC).", "Together these used 5.5 vCPU-hours."]}}